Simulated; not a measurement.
{"formula": "KOs2O6", "space_group": "Fd-3m", "property": "sound speeds, the Debye temperature, and rough estimates of the thermal conductivity", "method": {"name": "Christoffel's equation for sound, starting from the crystal as relaxed in SCAN", "program": "VASP 6.6.1", "in_general": "The elastic constants, from strained cells in the ground state's own method, give the speeds and the Debye temperature. Cahill's model gives the conductivity of a glass, and Slack's formula a rough one for the crystal, with no scattering calculated and the anharmonicity guessed from Poisson's ratio. In our test on 51 measured crystals, with r²SCAN's elastic constants, Slack's was typically off by a factor of 2.6, either way. The ground state's own program gives the stresses. Our own scripts fit the elastic constants to them, and apply the published formulas.", "caveats": ["The ground state's runs didn't search the filling of the open d or f shell, so a state of lower energy, perhaps with a gap, may have been missed."]}, "values": {"longitudinal_sound_speed_of_a_polycrystal_in_km/s": null, "shear_sound_speed_of_a_polycrystal_in_km/s": null, "Debye_mean_of_the_sound_speeds_in_km/s": null, "highest_sound_speed_in_any_direction_in_km/s": null, "lowest_sound_speed_in_any_direction_in_km/s": null, "acoustic_impedance_of_a_polycrystal_in_MRayl": null, "Debye_temperature_from_the_elastic_constants_in_K": null, "least_lattice_thermal_conductivity_at_300_K_by_Cahill's_model_in_W/(m_K)": null, "lattice_thermal_conductivity_at_300_K_by_Slack's_formula_in_W/(m_K)": null}, "structure": {"origin_choice": 2, "cell": {"a": 10.054}, "sites": [["K", "8a", 0.125, 0.125, 0.125], ["Os", "16d", 0.5, 0.5, 0.5], ["O", "48f", 0.4328, 0.125, 0.125]], "relaxed_in": "SCAN", "starting_structure": "a measured one from the Crystallography Open Database"}, "notes_on_the_results": {"notes": ["Sound, from the elastic constants by VASP's SCAN: not settled, since a strained cell's calculation failed."]}, "run_times": {"this_calculation": ["The learned potential PET-OMat, finite-difference Hessian to precondition DFT's relaxation (36 atoms): 16 s on 4 vCPUs (AMD EPYC).", "VASP, SCAN relaxation in a fixed cell for the elastic constants, unfinished (36 atoms, 384 k-points, spin-polarised): 10 h on 32 vCPUs (AMD EPYC).", "Together these used 320 vCPU-hours."]}}